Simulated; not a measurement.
{"formula": "FeGeOSe", "space_group": "P2_12_12_1", "property": "altermagnetism and spin splitting", "method": {"name": "r²SCAN", "program": "dft", "known_error": "Its classing of a given order agreed with a second analysis for all 137 antiferromagnets in our tests, and r²SCAN overstated the largest splitting by 40% in the one metal that we set against photoemission (Yang et al., arXiv:2405.12575)."}, "notes": ["The remaining notes are on the crystal's structure and ground state.", "r²SCAN can choose the wrong magnetic order, or give one to a crystal that really has none."], "caution": "The crystal's structure or ground state is in some doubt; see the notes after the results.", "values": {"is_altermagnet": true, "largest_spin_moment_within_a_sphere_μB": 3.13, "wave_type": "d", "mean_splitting_in_the_top_1_eV_of_filled_states_eV": 0.074, "mean_splitting_in_the_bottom_1_eV_of_empty_states_eV": 0.04, "largest_splitting_in_those_filled_states_eV": 0.52, "is_clearly_below_other_sorts_of_order": true, "best_other_order_less_best_altermagnet_meV_per_magnetic_atom": 9.2}, "structure": {"cell": {"a": 6.095, "b": 4.765, "c": 9.823}, "sites": [["Fe", "4a", 0.0723, 0.1856, 0.434], ["Ge", "4a", -0.003, 0.2497, 0.9019], ["O", "4a", 0.1254, 0.9238, 0.9611], ["Se", "4a", 0.22, 0.5266, 0.241]], "relaxed_in": "r²SCAN", "starting_structure": "a calculated one from the Open Quantum Materials Database"}, "ground_state": {"method": "r²SCAN", "program": "dft", "energy_above_hull_meV_per_atom": 190, "magnetic_order": "antiferromagnetic"}, "notes_on_the_results": {"notes": ["In the calculated order, spins are opposed in all of the Fe–Fe pairs at 3.37 Å and in all at 4.42 Å. The real crystal's pattern can be another.", "It is an altermagnet, of d-wave type. No translation or inversion takes one spin's atoms to the other's, but a twofold screw rotation does. So the two spins' bands are split, with a sign that changes across two surfaces through Γ. Of the orders that were searched, the best that isn't an altermagnet lies 15 meV per Fe higher. That compares the best order of each sort on the structure and k-points of the search's rougher runs, and so leaves out what each gains by relaxing. An order that alternates from cell to cell is no altermagnet. For each of the 7 distinct ways to double the cell, the one that is most like this order was also run, with no atom moved from this order's own relaxed structure. The lowest of those, which alternates across the (001) planes, lies 9.2 meV per Fe higher. The energy that is given for the best other order counts the lowest of the doubled cells too.", "The splittings leave out spin–orbit coupling, and are between each band and the same band of the other spin at its k-point. A mean splitting is over a mesh of 251 k-points that is skewed to keep off the planes where symmetry allows no splitting. The largest splitting found in the top 1 eV of the filled states is 0.52 eV, between −1.21 and −0.69 eV from the valence top, at a point near k = (0.23, 0.25, 0.39). Bands are paired in order of energy, which understates a splitting where they cross. Here k is in the reciprocal axes of the conventional cell.", "The remaining notes are on the crystal's structure and ground state.", "The crystal's relaxation moved far from the starting structure.", "Without a U, the gap in r²SCAN of a compound with moments on an open d shell can be several times too narrow."]}, "run_times": {"this_property": ["r²SCAN single point with band energies (16 atoms, 140 k-points, bands at 125 k-points, spin-polarised): 64 s on 16 vCPUs (Intel Xeon).", "r²SCAN single point, 8 runs (spin-polarised): from 18 s to 74 s (both of those: 32 atoms, 48 k-points) on 16 vCPUs, summing to 5.2 min.", "Together these used 1.7 vCPU-hours."]}}